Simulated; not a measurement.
{"formula": "Fr2Na3Br5", "space_group": "C2/m", "property": "relaxed structure and formation energy", "method": {"name": "r²SCAN+rVV10", "program": "dft", "known_error": "On compounds with a large volume per atom in our tests, it missed measured formation enthalpies by 0.06 eV per atom and volumes by 1.7% on average."}, "notes": ["A learned potential took the relaxation's first steps, and DFT finished it. No distortion of lower symmetry was looked for, except any that an order of spins or orbitals brings, so the crystal may be unstable against one.", "The values with spin–orbit coupling rest on a further run, with no atom moved. All the others leave it out.", "The hull is built from a list of measured and predicted phases of these elements, in the same method. Most of those were relaxed by a learned potential and then loosely by DFT, which in a few left the potential's cell as it was.", "A label such as Na1 counts that element's sites, in the structure's order.", "The formation energy is relative to bcc Fr (a calculated form, as the solid has never been made), bcc Na and solid Br₂.", "Nearly all the compounds of Fr from which the hull is built are copies of like elements' compounds, so a missing competing phase is likelier than usual.", "Francium has no stable isotope, so this crystal is radioactive.", "The gap of a halide in r²SCAN+rVV10 is typically 25 to 35% too narrow, by our tests.", "With spin–orbit coupling a gap in r²SCAN+rVV10 is usually too narrow, so it needn't be nearer the real one than the gap without."], "structure": {"cell": {"a": 16.142, "b": 4.633, "c": 11.408, "beta": 124.78}, "sites": [["Fr", "4i", 0.1761, 0, 0.7722], ["Na", "2a", 0, 0, 0], ["Na", "4i", 0.3835, 0, 0.6198], ["Br", "2d", 0, 0.5, 0.5], ["Br", "4i", 0.1879, 0, 0.3178], ["Br", "4i", 0.4286, 0, 0.0918]], "relaxed_in": "r²SCAN+rVV10", "before_relaxation": {"source": "a guess, made by putting other elements into another crystal's structure, with its cell estimated from like compounds, by learned potentials and a fit to DFT's volumes", "space_group": "C2/m", "cell": {"a": 16.181, "b": 4.73, "c": 11.478, "beta": 124.58}, "sites": [["Fr", "4i", 0.1741, 0, 0.767], ["Na", "2a", 0, 0, 0], ["Na", "4i", 0.3859, 0, 0.6246], ["Br", "2d", 0, 0.5, 0.5], ["Br", "4i", 0.1873, 0, 0.3165], ["Br", "4i", 0.4236, 0, 0.0888]]}}, "values": {"formation_energy_eV_per_atom": -1.831, "energy_above_hull_meV_per_atom": 46, "band_gap_eV": 4.34, "gap_is_direct": true, "least_direct_gap_eV": 4.34, "density_g_per_cm3": 4.33, "volume_Å3_per_atom": 35.04, "magnetic_order": "none", "formation_energy_with_spin_orbit_eV_per_atom": -1.83, "band_gap_with_spin_orbit_eV": 4.22, "least_direct_gap_with_spin_orbit_eV": 4.22, "dimensions_of_bonding": 3, "is_polar": false, "nearest_neighbours_Å": {"Na–Br": 2.85, "Fr–Br": 3.6}, "neighbours": {"Fr": "7 Br at 3.60 to 3.72 Å", "Na1": "6 Br (4 at 3.03 and 2 at 3.13 Å) [NaBr₆ octahedron, angles 80 to 100°]", "Na2": "5 Br at 2.85 to 3.07 Å [NaBr₅ trigonal bipyramid]", "Br1": "2 Na at 2.89 Å (180° apart) and 4 Fr at 3.61 Å", "Br2": "4 Na (2 at 2.85, 1 at 3.07 and 1 at 3.13 Å) and 2 Fr at 3.72 Å", "Br3": "3 Na (1 at 2.94 and 2 at 3.03 Å) and 3 Fr (1 at 3.60 and 2 at 3.69 Å)"}, "lowest_mixture_of_other_formulas": [{"formula": "NaBr", "space_group": "Fm-3m", "share_of_atoms": 0.6, "formation_energy_eV_per_atom": -1.8, "structure_is_from": "the Materials Project"}, {"formula": "FrBr", "space_group": "Pm-3m", "share_of_atoms": 0.4, "formation_energy_eV_per_atom": -1.992, "structure_is_by_analogy": true}], "energy_above_that_mixture_meV_per_atom": 46}, "notes_on_the_results": {"notes": ["Through its 6 Br, Na1 shares edges with 6 Na, and corners with 2 Na (Na–Br–Na 175°). Through its 5 Br, Na2 shares edges with 4 Na, and corners with 4 Na (Na–Br–Na 109 to 180°). That count leaves out Fr.", "The relaxed crystal is itself among the listed phases, one built by analogy with a form of Cs₂Na₃Br₅.", "No moments survive from a start with parallel spins.", "The band gap is direct, at Γ. The valence bands are as high at the zone-boundary point k = (1, 0, 0), to within 0.01 eV. Here k is in the reciprocal axes of the conventional cell."]}, "run_times": {"relaxation_and_ground_state": ["The learned potential PET-MAD, first guess at the structure, which DFT may not use (10 atoms): 15 s on 4 vCPUs (Intel Xeon).", "r²SCAN+rVV10 single point, 2 runs (10 atoms): 44 s (24 k-points) and 91 s (30 k-points, spin-polarised) on 4 vCPUs (Intel Xeon).", "r²SCAN+rVV10 relaxation, 2 runs (10 atoms): 19 s (120 k-points, 2 steps) and 92 s (30 k-points, 10 steps) on 16 vCPUs (Intel Xeon).", "r²SCAN+rVV10 single point with band energies (10 atoms, 30 k-points, bands at 73 k-points): 11 s on 16 vCPUs (Intel Xeon).", "r²SCAN+rVV10 single point with band energies (10 atoms, 30 k-points, bands at 18 k-points): 33 s on 4 vCPUs (Intel Xeon).", "r²SCAN+rVV10+SOC single point with band energies, 2 runs (10 atoms, 24 k-points): 38 s (bands at 11 k-points) and 2.4 min (with a search for the band edges over many further k-points) on 16 vCPUs (Intel Xeon).", "Together these used 93 vCPU-minutes."]}}